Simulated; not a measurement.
{"formula": "Sc12Co5Ga", "space_group": "Immm", "property": "orbital make-up of the electronic states", "method": {"name": "r²SCAN, with Löwdin's projections of the states", "program": "our DFT code", "known_error": "In our tests on 61 crystals, our DFT code and VASP agreed within 0.05 eV on a centre and 1 point on a share nine times in ten, but another choice of orbitals often changes a share by 10 to 60% of itself, and typically moves a centre by 0.1 eV, or by 0.3 for an early metal's d and 0.7 for a metal's p."}, "notes": ["Our DFT code projects the states on free atoms' orbitals, made orthogonal by Löwdin's method, and our own script averages over energy, so counts and shares are approximate.", "A shell's centre is the mean energy of the middle 80% of its filled states, over all its element's atoms, and its marks are the means around their 10% and 90% points. Its count includes its share of the bonds, so a formally empty shell has one too.", "Energies are from the Fermi level, and states are counted down to −12 eV, or −17 for Sc 3d, Ga 4s and Ga 4p. A shell may have gaps between its marks, so its centre is a mean and needn't be a level. Weight in a distant band can pull a mark far out, and the centre too.", "Densities of states are of both spins, and are converged to about 5%, except beside narrow peaks and in dips. Those at the Fermi level are averaged over about 0.1 eV, so beside a steep edge they take in its tail.", "The rest of the states lies in shells that aren't named, such as most elements' outer s, or in no orbital, as between the atoms. Most metals' empty p shells aren't projected on, so their neighbours' counts and shares take in part of that weight.", "The d shell of Sc is wide enough to take in part of the neighbours' states, so its weight in the filled states and at the Fermi level can be too high.", "The remaining notes are on the crystal's structure and ground state.", "r²SCAN puts the magnetic metals Cr, Fe and Co too low in energy beside many of their compounds, so one that has been made can seem unstable, most of all where that element is among its competing phases.", "r²SCAN can give a metal moments that are too large, or that the real one lacks, and can choose the wrong order."], "values": {"filled_shells": {"Sc 3d": {"electrons_per_atom": 1.9, "centre_eV": -1.42, "lower_mark_eV": -3.0, "upper_mark_eV": -0.3}, "Co 3d": {"electrons_per_atom": 8.0, "centre_eV": -1.8, "lower_mark_eV": -2.8, "upper_mark_eV": -0.8}, "Ga 4s": {"electrons_per_atom": 1.3, "centre_eV": -6.22, "lower_mark_eV": -6.8, "upper_mark_eV": -3.5}, "Ga 4p": {"electrons_per_atom": 3.0, "centre_eV": -1.69, "lower_mark_eV": -3.4, "upper_mark_eV": -0.4}}, "states_at_the_fermi_level_per_eV_per_atom": 0.56, "mean_states_per_eV_per_atom_in_ranges_from_the_fermi_level": {"−1.5 to 0 eV": 1.19, "−0.3 to 0 eV": 0.83, "0 to 0.3 eV": 0.64, "0 to 1.5 eV": 1.06}, "shares_at_the_fermi_level_percent": {"Sc 3d": 57, "Co 3d": 20, "Ga 4p": 4, "the rest": 19}, "states_at_the_fermi_level_per_eV_per_atom_of_its_element": {"Sc 3d": 0.48, "Co 3d": 0.4, "Ga 4s": 0.011, "Ga 4p": 0.35}}, "structure": {"cell": {"a": 8.565, "b": 8.803, "c": 9.099}, "sites": [["Sc", "8l", 0, 0.1917, 0.2329], ["Sc", "8m", 0.3053, 0, 0.3252], ["Sc", "8n", 0.2754, 0.18, 0], ["Co", "2a", 0, 0, 0], ["Co", "4g", 0, 0.3464, 0], ["Co", "4j", 0.5, 0, 0.1191], ["Ga", "2c", 0.5, 0.5, 0]], "relaxed_in": "r²SCAN", "starting_structure": "a calculated one from the Alexandria database"}, "ground_state": {"method": "r²SCAN", "program": "our DFT code", "energy_above_hull_meV_per_atom": 20, "magnetic_order": "antiferromagnetic"}, "notes_on_the_results": {"notes": ["Within 1.5 eV of the Fermi level the density of states, per eV and atom and averaged over about 0.1 eV, is highest (1.89) at −1.40 eV. It stays above half of that from −2.78 to −0.18 eV, which reaches beyond those 1.5 eV. Within 1.5 eV of the Fermi level it is lowest (0.56) at the Fermi level."]}, "run_times": {"this_property": ["Our DFT code, r²SCAN single point with density of states (36 atoms, 4×4×4 k-mesh, 8×8×8 k-mesh for the density of states, spin-polarised): 7.7 min on 16 vCPUs (AMD EPYC)."]}}